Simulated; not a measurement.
{"formula": "Mg4Pt3", "space_group": "R-3m", "property": "orbital make-up of the electronic states", "method": {"name": "r²SCAN, with Löwdin's projections of the states", "program": "our DFT code", "known_error": "In our tests on 61 crystals, our DFT code and VASP agreed within 0.05 eV on a centre and 1 point on a share nine times in ten, but another choice of orbitals often changes a share by 10 to 60% of itself, and typically moves a centre by 0.1 eV, or by 0.3 for an early metal's d and 0.7 for a metal's p."}, "notes": ["Our DFT code projects the states on free atoms' orbitals, made orthogonal by Löwdin's method, and our own script averages over energy, so counts and shares are approximate.", "A shell's centre is the mean energy of the middle 80% of its filled states, over all its element's atoms, and its marks are the means around their 10% and 90% points. Its count includes its share of the bonds, so a formally empty shell has one too.", "Energies are from the Fermi level, and states are counted down to −12 eV. A shell may have gaps between its marks, so its centre is a mean and needn't be a level. Weight in a distant band can pull a mark far out, and the centre too.", "Densities of states are of both spins, and are converged to about 5%, except beside narrow peaks and in dips. Those at the Fermi level are averaged over about 0.1 eV, so beside a steep edge they take in its tail.", "These states are calculated without spin–orbit coupling, which would split Pt 5d."], "caution": "Some of these results are doubtful; see the notes after them.", "values": {"filled_shells": {"Pt 5d": {"electrons_per_atom": 9.5, "centre_eV": -3.14, "lower_mark_eV": -4.6, "upper_mark_eV": -1.7}}, "states_at_the_fermi_level_per_eV_per_atom": 0.3, "mean_states_per_eV_per_atom_in_ranges_from_the_fermi_level": {"−1.5 to 0 eV": 0.34, "−0.3 to 0 eV": 0.3, "0 to 0.3 eV": 0.32, "0 to 1.5 eV": 0.28}, "shares_at_the_fermi_level_percent": {"Pt 5d": 20, "the rest": 80}, "states_at_the_fermi_level_per_eV_per_atom_of_its_element": {"Pt 5d": 0.14}}, "structure": {"cell": {"a": 4.449, "c": 21.298}, "sites": [["Mg", "6c", 0, 0, 0.1284], ["Mg", "6c", 0, 0, 0.3814], ["Pt", "3a", 0, 0, 0], ["Pt", "6c", 0, 0, 0.2538]], "relaxed_in": "r²SCAN", "starting_structure": "a calculated one from the Alexandria database"}, "ground_state": {"method": "r²SCAN", "program": "our DFT code", "energy_above_hull_meV_per_atom": 41, "magnetic_order": "none"}, "notes_on_the_results": {"notes": ["Within 1.5 eV of the Fermi level the density of states, per eV and atom and averaged over about 0.1 eV, is highest (0.90) at the lower end of that range. Within 1.5 eV of the Fermi level it is lowest (0.18) at +1.30 eV.", "The rest of the states lies in shells that aren't named, such as most elements' outer s, or in no orbital, as between the atoms. At the Fermi level it is so large that the named shells are a poor description. Most metals' empty p shells aren't projected on, so their neighbours' counts and shares take in part of that weight."]}, "run_times": {"this_property": ["Our DFT code, r²SCAN single point with density of states (7 atoms, 9×9×9 k-mesh, 17×17×17 k-mesh for the density of states): 13 s on 16 vCPUs (AMD EPYC)."]}}